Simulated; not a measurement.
{"formula": "Y6GaS4", "space_group": "Cmcm", "property": "relaxed structure and formation energy", "method": {"name": "r²SCAN", "program": "dft", "known_error": "On compounds other than oxides and halides in our tests, it missed measured formation enthalpies by 0.06 eV per atom and volumes by 1.6% on average. Its competing phases and elements may have used any of our builds. Put on one zero, their energies agreed within 0.13 meV per atom in nine of ten, but about one magnetic run in fifty ended in another state."}, "notes": ["The hull is built from a list of measured and predicted phases of these elements, in the same method. Most of those were relaxed by a learned potential and then loosely by DFT, which in a few left the potential's cell as it was.", "In our tests the cohesive energies of 22 transition metals missed by 0.4 eV per atom on average, and a compound carries its elements' errors in proportion.", "The states at the Fermi level are averaged over about 0.1 eV.", "A label such as Y1 counts that element's sites, in the structure's order.", "The formation energy is relative to hcp Y (ferromagnetic in r²SCAN, unlike the real metal; the moments lower that metal by about 40 meV per Y atom), α-Ga and orthorhombic S₈.", "Our list of phases has no other structure of this formula, so none was compared."], "values": {"formation_energy_eV_per_atom": -1.821, "energy_above_hull_meV_per_atom": 0, "cohesive_energy_eV_per_atom": 5.4, "band_gap_eV": 0.0, "states_at_fermi_level_per_eV_per_atom": 0.49, "unenhanced_sommerfeld_coefficient_mJ_per_K2_per_mol_of_atoms": 1.15, "density_g_per_cm3": 4.81, "volume_Å3_per_atom": 22.96, "magnetic_order": "none", "dimensions_of_bonding": 3, "is_polar": false, "nearest_neighbours_Å": {"Y–S": 2.71, "Y–Ga": 2.95}, "neighbours": {"Y1": "6 S (2 at 2.72 and 4 at 2.77 Å) [YS₆ octahedron]", "Y2": "2 S at 2.71 Å and 2 Ga at 2.95 Å", "Y3": "5 S (2 at 2.74, 1 at 2.76 and 2 at 2.77 Å) and 1 Ga at 3.57 Å [YS₅ square pyramid]", "Y4": "3 S (1 at 2.73 and 2 at 2.76 Å), 2 Ga at 3.03 Å and 1 Y at 3.46 Å", "Ga": "8 Y (2 at 2.95, 4 at 3.03 and 2 at 3.57 Å)", "S1 and S2": "6 Y at 2.71 to 2.77 Å"}, "shortest_distances_of_other_pairs_Å": {"Ga–Ga": 3.91}, "lowest_mixture_of_other_formulas": [{"formula": "Y4GaS3", "space_group": "I4/mmm", "share_of_atoms": 0.727, "formation_energy_eV_per_atom": -1.93, "structure_is_from": "Alexandria"}, {"formula": "Y6S5", "space_group": "C2/m", "share_of_atoms": 0.2, "formation_energy_eV_per_atom": -2.068, "structure_is_from": "Alexandria"}, {"formula": "Y", "share_of_atoms": 0.073}], "energy_above_that_mixture_meV_per_atom": -4}, "structure": {"cell": {"a": 3.906, "b": 12.965, "c": 19.953}, "sites": [["Y", "4a", 0, 0, 0], ["Y", "4c", 0, 0.1642, 0.25], ["Y", "8f", 0, 0.2725, 0.5854], ["Y", "8f", 0, 0.454, 0.1632], ["Ga", "4c", 0, 0.8348, 0.25], ["S", "8f", 0, 0.0906, 0.1229], ["S", "8f", 0, 0.3619, 0.0399]], "relaxed_in": "r²SCAN", "before_relaxation": {"source": "a calculated one from the Alexandria database", "space_group": "Cmcm", "cell": {"a": 3.913, "b": 13.012, "c": 19.97}, "sites": [["Y", "4a", 0, 0, 0], ["Y", "4c", 0, 0.1665, 0.25], ["Y", "8f", 0, 0.2722, 0.5847], ["Y", "8f", 0, 0.4543, 0.163], ["Ga", "4c", 0, 0.836, 0.25], ["S", "8f", 0, 0.0911, 0.1234], ["S", "8f", 0, 0.3623, 0.0402]]}}, "notes_on_the_results": {"notes": ["DFT reaches this structure both by itself and after a learned potential has taken the relaxation's first steps. No distortion of lower symmetry was looked for, except any that an order of spins or orbitals brings, so the crystal may be unstable against one.", "Through its 2 to 6 S, each Y shares edges with 0 to 12 Y, and corners with 6 to 10 Y (Y–S–Y 87 to 179°). That count leaves out Ga.", "No lower state came from starting with parallel or opposed spins."]}, "run_times": {"relaxation_and_ground_state": ["The learned potential PET-MAD, first guess at the structure, which DFT may not use (22 atoms): 10 s on 4 vCPUs (Intel Xeon).", "r²SCAN single point, 2 runs (22 atoms, 24 k-points, spin-polarised): 41 to 52 s each on 4 vCPUs (AMD EPYC).", "r²SCAN single point, 11 runs: from 8 s (22 atoms, 96 k-points, light settings) to 1.7 min (44 atoms, 48 k-points, spin-polarised, light settings) on 16 vCPUs, summing to 7.0 min.", "r²SCAN relaxation, 2 runs (22 atoms): 9 s (40 k-points, 4 steps) and 20 s (80 k-points, 6 steps) on 16 vCPUs (AMD EPYC).", "r²SCAN single point with band energies (22 atoms, 80 k-points, bands at 112 k-points): 30 s on 16 vCPUs (AMD EPYC).", "Together these used 2.2 vCPU-hours."]}}